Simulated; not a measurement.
{"formula": "Cu2CdGeTe2S2", "space_group": "Fmm2", "property": "electronic permittivity and Born charges", "method": {"name": "HSE06 perturbation theory, with the ions held, on the structure from r²SCAN", "program": "dft", "known_error": "In our tests of HSE06 on 19 crystals without moments, the electronic permittivity was typically 2% from the measured one, and at worst 35% too low."}, "notes": ["The indices and the reflectance, at normal incidence, hold well below the gap and above the vibrations, and the polarisability is by Clausius and Mossotti's relation. A single permittivity is a mean over directions, and the single index and the reflectance follow from the mean electronic permittivity. The principal indices are listed lowest first, and the birefringence is their spread.", "Tensors have x along a and y in the plane of a and b, and a Born tensor is that of the atom at its site's listed position, with a row for each direction of the field.", "The structure's stability wasn't tested in HSE06.", "The values leave out spin–orbit coupling.", "The remaining notes are on the crystal's structure and ground state.", "r²SCAN puts Cu's and Ag's filled d levels too high, so such a compound's gap is typically 0.6 to 1.1 eV too narrow, and can close."], "caution": "Some of these results are doubtful; see the notes after them.", "structure": {"cell": {"a": 8.24, "b": 8.286, "c": 11.227}, "sites": [["Cu", "8b", 0.25, 0.25, 0], ["Cd", "4a", 0, 0, 0.2054], ["Ge", "4a", 0, 0, 0.716], ["Te", "8c", 0, 0.2394, 0.8628], ["S", "8d", 0.2224, 0, 0.5915]], "relaxed_in": "r²SCAN", "starting_structure": "a calculated one from the Open Quantum Materials Database"}, "values": {"electronic_permittivity": 8.67, "refractive_index": 2.95, "principal_refractive_indices": [2.84, 2.993, 3.001], "birefringence": 0.161, "reflectance_below_the_gap": 0.243, "electronic_polarisability_Å3_per_formula_unit": 32.9, "electronic_permittivity_tensor": [[8.06, 0, 0], [0, 8.96, 0], [0, 0, 9.0]], "born_charges_e": [{"site": "Cu", "mean": 0.86, "tensor": [[0.85, 0.23, 0], [-0.15, 0.9, 0], [0, 0, 0.84]]}, {"site": "Cd", "mean": 2.44, "tensor": [[2.76, 0, 0], [0, 2.55, 0], [0, 0, 2.02]]}, {"site": "Ge", "mean": 2.68, "tensor": [[2.68, 0, 0], [0, 2.44, 0], [0, 0, 2.93]]}, {"site": "Te", "mean": -1.29, "tensor": [[-0.67, 0, 0], [0, -1.74, 0.34], [0, 0.04, -1.45]]}, {"site": "S", "mean": -2.14, "tensor": [[-2.9, 0, 0.12], [0, -1.65, 0], [0.25, 0, -1.87]]}]}, "ground_state": {"method": "r²SCAN", "program": "dft", "energy_above_hull_meV_per_atom": 64, "magnetic_order": "none"}, "notes_on_the_results": {"notes": ["Where the gap without exact exchange is narrow or closed, as it is here, HSE06's electronic permittivity can be far off."]}, "run_times": {"this_property": ["HSE06 single point (8 atoms, 4×4×4 k-mesh): 24 s on 16 vCPUs (AMD EPYC).", "HSE06 DFPT permittivity and Born charges with their ground state (8 atoms, 4×4×4 k-mesh, 8×8×8 non-uniform k-mesh for the field's response in a reduced basis, 2×2×2 k-mesh for the exact exchange in that response): 16 min on 32 vCPUs (Intel Xeon).", "Together these used 8.8 vCPU-hours."]}}